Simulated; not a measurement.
{"formula": "Rb2Zn3S4", "space_group": "Ibam", "property": "surface energy and band edges", "of": {"face": "(0 0 1)", "termination": "half a plane of Rb, with 2 S at 2.05 Å beneath it as cut"}, "method": {"name": "r²SCAN on a slab, with HSE06 for the band edges that are marked so", "program": "dft", "known_error": "In our tests on ten faces, ionisation energies were on average 0.4 eV off in HSE06 and 0.8 in r²SCAN, and up to 1.1 and 1.7 too low (MgO), and seven faces' affinities 0.3 and 0.4 eV off on average, and up to 0.9 and 1.2; the surface energy is untested."}, "notes": ["The cut leaves half of one plane on each side, and a face that ends in a whole plane can have very different values.", "The cut breaks 25.1 Rb–S (3.42 to 3.59 Å) bonds per nm², for the two new faces together.", "The slab is bare and stoichiometric. A learned potential (PET-OMat) chose its cut and starting positions, from which r²SCAN relaxed it, with its middle held. A reconstruction may have been missed.", "The remaining notes are on the crystal's structure and ground state.", "The gap in r²SCAN is typically 20 to 30% too narrow, by our tests."], "values": {"surface_energy_J_per_m2": 0.31, "ionisation_energy_eV": 2.78, "electron_affinity_eV": -0.51, "ionisation_energy_hse06_eV": 3.23, "electron_affinity_hse06_eV": -0.6, "tensile_surface_stress_averaged_over_directions_N_per_m": -0.3, "outer_atoms_move_out_from_slab_middle_A": {"Rb": -0.5}}, "structure": {"cell": {"a": 5.747, "b": 11.108, "c": 13.54}, "sites": [["Rb", "8j", 0.2337, 0.379, 0], ["Zn", "4a", 0, 0, 0.25], ["Zn", "8g", 0, 0.2754, 0.25], ["S", "16k", 0.2218, 0.1326, 0.1517]], "relaxed_in": "r²SCAN", "starting_structure": "a calculated one from the Materials Project", "slab": {"atoms": 54, "thickness_A": 20.3, "surface_cell": {"a": 5.75, "b": 11.11, "gamma": 90.0}}}, "ground_state": {"method": "r²SCAN", "program": "dft", "energy_above_hull_meV_per_atom": 0, "magnetic_order": "none"}, "notes_on_the_results": {"notes": ["The slab's lowest empty level lies 0.7 eV below the crystal's conduction band. It isn't counted as a state of the face, since it is bound by under 0.7 eV, if at all, and so probably spreads into the vacuum."]}, "run_times": {"this_property": ["The learned potential PET-OMat, first guess at the structure, which DFT may not use (18 atoms): 11 s on 4 vCPUs (AMD EPYC).", "The learned potential PET-OMat, screening and relaxations of candidate slabs, 3 runs (at most 128 atoms): from 63 s (1 face) to 7.2 min (16 faces) on 16 vCPUs (AMD EPYC), summing to 10 min.", "r²SCAN relaxation in a fixed cell, 6 runs (6 k-points, cell with vacuum): from 18 s (36 atoms, 4 steps) to 36 s (54 atoms, 9 steps) on 16 vCPUs (AMD EPYC), summing to 2.4 min.", "r²SCAN single point, 6 runs (cell with vacuum): from 10 s (36 atoms, 6 k-points) to 29 s (54 atoms, 12 k-points) on 16 vCPUs (AMD EPYC), summing to 2.1 min.", "r²SCAN single point, 6 runs: from 13 s (18 atoms, 32 k-points) to 44 s (36 atoms, 8 k-points, cell with vacuum) on 4 vCPUs (AMD EPYC), summing to 2.4 min.", "r²SCAN single point with band energies, 3 runs (54 atoms, cell with vacuum): from 47 s (8 k-points, bands at 18 k-points) to 62 s (12 k-points, bands at 22 k-points) on 16 vCPUs, summing to 2.9 min.", "r²SCAN single point with band energies (18 atoms, 24 k-points, bands at 1 k-point): 11 s on 4 vCPUs (AMD EPYC).", "HSE06 single point with band energies (18 atoms, 24 k-points, bands at 1 k-point): 21 s on 16 vCPUs (AMD EPYC).", "HSE06 single point, 3 runs (36 atoms, cell with vacuum): from 40 s (3 k-points) to 69 s (6 k-points) on 16 vCPUs (AMD EPYC), summing to 2.9 min.", "Together these used 5.7 vCPU-hours.", "These runs were for 3 cuts of its faces together."]}}